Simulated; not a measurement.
{"formula": "ScPd8In2", "space_group": "C2/m", "property": "optical response and colour of a metal", "method": {"name": "r²SCAN", "program": "dft", "known_error": "In our tests on 21 metals, its reflectance near 633 nm missed the measured one by 4 percentage points in the median, but by 19 to 28 in copper, TiN and AuAl₂, and in an earlier test by 38 in VN."}, "notes": ["The spectrum is that of independent particles, without local fields or spin–orbit coupling. The free electrons' damping isn't calculated, but taken as 0.1 eV. The transitions between bands are smeared by 0.1 eV, and their lifetimes, which would smooth peaks and dips, are left out.", "A reflectance is a flat surface's at normal incidence, and the colour is that of its mirror reflection in daylight. They and ε are means over polarisations. The film is free-standing and has that mean ε, and the sunlight is AM1.5G. The sphere is far smaller than the wavelength, and a value for a range is a mean over photon energy.", "The lowest plasmon is taken as the first energy at which ε₁ rises through zero with an ε₂ under 2, or under 5 if that zero is sharp."], "structure": {"cell": {"a": 14.195, "b": 4.112, "c": 6.376, "beta": 107.66}, "sites": [["Sc", "2a", 0, 0, 0], ["Pd", "4i", 0.0935, 0, 0.4541], ["Pd", "4i", 0.1769, 0, 0.9129], ["Pd", "4i", 0.3612, 0, 0.8148], ["Pd", "4i", 0.4606, 0, 0.2746], ["In", "4i", 0.2796, 0, 0.344]], "relaxed_in": "r²SCAN", "starting_structure": "a calculated one from the Alexandria database"}, "values": {"unscreened_plasma_energy_of_free_electrons_eV": 3.99, "least_unscreened_plasma_energy_over_polarisations_eV": 3.73, "polarisation_of_plasmon_and_onset": "in the direction in which the crystal conducts best", "lowest_plasmon_eV": null, "interband_onset_eV": null, "reflectance_percent": {"450 nm": 55, "550 nm": 55, "633 nm": 58, "650 nm": 58}, "permittivity_at_633_nm": {"ε1": -4.3, "ε2": 19}, "interband_ε2": {"0.5 eV": 90, "0.75 eV": 58, "1 eV": 37, "1.25 eV": 28, "1.5 eV": 23, "2 eV": 19, "3 eV": 14, "5 eV": 6.0}, "plasmonic_quality_−ε1/ε2_at_633_nm": 0.22, "colour_CIELAB": {"L*": 79, "a*": 2, "b*": 1, "C*": 2}, "sunlight_absorbed_by_an_opaque_piece_percent": 38, "daylight_through_a_10_nm_film_percent": 25, "width_of_hyperbolic_range_eV": 0.0, "absorption_of_a_small_sphere_in_water_um2_per_um3": {"400 to 700 nm": 16, "700 to 1350 nm": 5.2}, "mean_interband_ε2_from_800_to_2500_nm": 43}, "ground_state": {"method": "r²SCAN", "program": "dft", "energy_above_hull_meV_per_atom": 61, "magnetic_order": "none"}, "notes_on_the_results": {"notes": ["The free electrons' plasma energy is 3.99 eV (4.2 at 6° from a, 4.0 along b and 3.7 nearly perpendicular to the ab plane). The plasmon is given for light polarised in the direction in which the crystal conducts best. That polarisation's ε₁ first rises through zero at 9.12 eV, but with an ε₂ of 2.2 that is too damped to count as a plasmon. With such a loss a zero counts only if its width is under a fifth of its energy, and this one's width is 6.59 eV. That polarisation has no plasmon up to 24 eV.", "For light polarised in the direction in which the crystal conducts best, the ε₂ of the transitions between bands is already over 1 at 0.3 eV, the lowest energy that is looked at, so no onset is given.", "At 633 nm, depending on the polarisation, the reflectance runs from 55 to 59%, a contrast of 4 points.", "The absorption of a small sphere of it in water has no strong, clear peak between 0.5 and 5 eV, but rises to 84 μm² per μm³ by 5 eV. The sphere's plasmon needs ε₁ near −3.5 and a small ε₂."]}, "run_times": {"this_property": ["r²SCAN single point with independent-particle optics (11 atoms, 384 k-points, 191 bands, k·p interpolation between the k-points): 75 s on 16 vCPUs (AMD EPYC)."]}}